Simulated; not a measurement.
{"material": "amorphous Zn₅₉Sn₂₄In₁₇ oxide", "family": "amorphous oxide semiconductors", "design": {"base": "Zn", "second": "Sn", "second_percent": 24, "third": "In", "third_percent": 17, "fourth": null, "fourth_percent": 0}, "nominal_atomic_percent": {"In": 7.31, "O": 56.99, "Sn": 10.32, "Zn": 25.38}, "method": "One cell of this glass, which learned potentials quenched from the melt and DFT then relaxed. One cell's values scatter about the glass's. Springs kept the hot anions from pairing. So fast a quench leaves more disorder than a real glass has, and the composition may really crystallise or unmix. VASP then calculated the cells in r²SCAN+rVV10 at one k-point, without spin. A cell counts as relaxed if no force is over 0.15 eV/Å. A learned potential proposes how the ions follow a strain or a field, and directions in which it slides are pinned. That can leave one cell's modulus a fifth too high. The moduli are Voigt's averages, an upper bound. Neighbours are counted within 1.32 times the cation's usual distance to its three nearest anions, and their means are over the cations. The mean bond length averages each kind of bond's median. The formation energy is from the elements' crystals and molecules, whose runs had their own cutoff and k-meshes, with no correction. The electrons' responses are plain r²SCAN's. ε∞ is from our DFT code, by perturbation theory on a 3×3×3 mesh, with the cells as VASP had relaxed them. The ions' part of κ is VASP's, with Born charges from a finite field at one k-point. The spectrum is VASP's, of independent electrons on a 3×3×3 mesh, with the empty bands raised by HSE06's shift. Tauc's line is fitted where α is 30,000 to 200,000 per cm, and no gap is given where it ends well below the cells' lowest transitions. The index is at 633 nm, from our DFT code's ε∞, with that spectrum's dispersion.", "check_against_measurements": {"summary": "Against measurements on dense films and bulk glasses of oxides and oxynitrides, this method's mean error, and its root-mean-square error in a change, were: density 1% low and 5% (45 cases); Young's modulus 18% low and 21% (29 cases); index 1% high and 3% (34 cases); dielectric constant κ 3% low and 37% (76 cases); Tauc gap 13% low and 23% (31 cases, and 1 with no value). Over amorphous materials of all sorts, they were 1% high and 2% for 50 bond lengths, and 1% high and 13% for 53 coordination numbers. No formation energy or thermal conductivity was compared. Those cases had ε∞ from VASP's finite field at one k-point, so the index and κ with our DFT code's ε∞ haven't been compared with measurements.", "properties": {"density": {"bar": "met", "least_change_taken_as_resolved": "12%"}, "Young's modulus": {"bar": "missed, with an error in a change of 21% (23% among films), against a bar of 11% and 64% for predicting no change", "least_change_taken_as_resolved": "26%"}, "refractive index": {"bar": "missed, with an error in a change of 4.1% among films, against a bar of 3.5% and 19% for predicting no change", "least_change_taken_as_resolved": "7%"}, "dielectric constant κ": {"bar": "missed, with an error in a change of 37% (45% among films), against a bar of 15% and 90% for predicting no change", "least_change_taken_as_resolved": "57%"}, "mean bond length": {"bar": "missed, with an error in a change of 2.7% among films, against a bar of 2% and 22% for predicting no change", "least_change_taken_as_resolved": "4%"}, "mean coordination number": {"bar": "missed, with an error in a change of 13% (15% among films), against a bar of 10% and 69% for predicting no change", "least_change_taken_as_resolved": "17%"}}}, "atoms_in_the_cell": {"In": 8, "O": 58, "Sn": 10, "Zn": 26}, "density_g_per_cm3": 6.257, "youngs_modulus_gpa": 118.0, "mean_coordination": 4.886, "mean_bond_length_angstrom": 2.04, "formation_energy_ev_per_atom": -1.671, "static_dielectric_constant": 14.358, "refractive_index": 2.165, "bulk_modulus_gpa": 120.113, "shear_modulus_gpa": 44.153, "electronic_dielectric_constant": 4.397, "hse06_gap_between_levels_at_gamma_ev": 2.344, "failures": [], "structure_from_the_learned_potential": {"cubic_cell_side_angstrom": 10.808, "positions_angstrom": {"In": [[2.576, 5.453, 7.706], [1.509, 1.331, 1.872], [1.33, 9.906, 4.715], [6.608, 1.382, 6.628], [8.471, 7.009, 7.58], [2.966, 8.397, 10.122], [7.594, 9.898, 4.459], [9.901, 4.601, 2.781]], "O": [[0.472, 3.194, 1.998], [8.013, 5.213, 9.692], [6.928, 10.776, 8.208], [10.124, 7.248, 8.816], [4.718, 6.969, 9.817], [3.815, 9.945, 8.878], [4.523, 4.838, 7.334], [8.039, 8.728, 6.291], [6.973, 7.855, 8.834], [1.55, 1.218, 8.873], [4.1, 6.915, 3.586], [0.854, 8.976, 10.739], [3.136, 8.621, 1.344], [5.35, 3.886, 10.306], [2.386, 4.887, 9.672], [3.273, 1.592, 5.915], [0.201, 3.852, 4.626], [10.601, 0.906, 0.646], [5.686, 2.306, 4.858], [10.682, 8.839, 5.895], [8.494, 7.376, 0.604], [2.586, 2.461, 0.477], [7.825, 0.69, 2.831], [1.476, 6.412, 6.132], [5.68, 1.054, 0.176], [2.921, 1.818, 3.387], [9.301, 5.081, 7.02], [8.558, 0.617, 5.737], [3.159, 5.131, 1.477], [2.114, 9.979, 6.722], [0.754, 10.38, 2.738], [6.009, 5.146, 4.31], [0.124, 5.694, 1.13], [4.989, 7.904, 6.634], [5.508, 3.291, 2.194], [3.238, 4.497, 4.455], [8.244, 2.299, 9.848], [9.843, 10.138, 8.768], [9.858, 2.451, 7.4], [3.407, 9.724, 4.209], [1.125, 7.76, 3.584], [8.398, 3.585, 1.675], [6.982, 3.276, 7.38], [8.362, 10.179, 0.332], [6.928, 6.145, 6.509], [9.051, 9.01, 3.193], [6.405, 8.268, 3.623], [6.164, 5.975, 1.412], [5.858, 8.874, 0.981], [1.641, 3.685, 6.891], [0.657, 1.268, 5.056], [10.618, 3.803, 9.89], [5.812, 10.533, 5.553], [4.722, 1.628, 8.091], [8.987, 6.176, 3.865], [5.186, 10.721, 2.688], [8.434, 3.319, 4.464], [2.356, 7.518, 8.334]], "Sn": [[2.991, 0.687, 7.702], [4.404, 0.743, 4.375], [2.035, 2.891, 4.92], [1.467, 4.242, 0.539], [4.544, 8.734, 2.745], [8.639, 3.706, 8.475], [9.765, 2.211, 5.421], [6.714, 10.7, 1.34], [4.715, 5.066, 2.761], [6.576, 7.307, 10.716]], "Zn": [[5.806, 7.025, 5.054], [4.483, 2.501, 0.712], [2.338, 6.448, 4.338], [9.602, 2.571, 0.463], [7.868, 5.024, 5.25], [7.971, 7.39, 2.56], [9.644, 10.509, 1.978], [1.228, 8.596, 1.844], [4.986, 4.037, 5.581], [5.533, 6.489, 7.914], [0.173, 5.005, 6.204], [3.394, 8.662, 7.061], [5.38, 0.223, 9.347], [0.733, 2.871, 8.448], [9.736, 5.922, 10.431], [7.105, 2.636, 3.158], [9.66, 8.669, 10.215], [0.53, 10.777, 9.902], [10.122, 7.746, 4.321], [4.084, 5.311, 10.562], [0.65, 7.889, 7.433], [6.369, 9.17, 7.249], [6.992, 4.222, 0.508], [8.402, 0.452, 9.438], [9.423, 10.004, 6.917], [5.337, 3.432, 8.491]]}}, "structure_relaxed_by_dft": {"cubic_cell_side_angstrom": 10.79, "positions_angstrom": {"In": [[2.568, 5.451, 7.699], [1.506, 1.322, 1.867], [1.328, 9.884, 4.712], [6.603, 1.381, 6.611], [8.455, 7.003, 7.563], [2.964, 8.396, 10.111], [7.586, 9.885, 4.443], [9.881, 4.585, 2.79]], "O": [[0.473, 3.176, 2.008], [7.974, 5.216, 9.668], [6.933, 10.757, 8.179], [10.1, 7.229, 8.811], [4.708, 6.964, 9.796], [3.819, 9.93, 8.86], [4.506, 4.835, 7.317], [8.02, 8.704, 6.262], [6.971, 7.865, 8.819], [1.554, 1.221, 8.861], [4.093, 6.904, 3.572], [0.848, 8.951, 10.717], [3.123, 8.633, 1.344], [5.337, 3.874, 10.278], [2.373, 4.857, 9.653], [3.268, 1.588, 5.901], [0.213, 3.851, 4.613], [10.581, 0.904, 0.633], [5.682, 2.298, 4.845], [10.66, 8.827, 5.893], [8.482, 7.361, 0.606], [2.572, 2.443, 0.468], [7.822, 0.694, 2.822], [1.477, 6.411, 6.133], [5.668, 1.052, 0.176], [2.922, 1.814, 3.372], [9.288, 5.076, 7.011], [8.542, 0.615, 5.724], [3.148, 5.121, 1.468], [2.107, 9.966, 6.712], [0.762, 10.365, 2.737], [6.013, 5.135, 4.295], [0.122, 5.683, 1.148], [4.968, 7.881, 6.612], [5.497, 3.286, 2.178], [3.239, 4.488, 4.438], [8.205, 2.301, 9.835], [9.835, 10.122, 8.75], [9.845, 2.442, 7.394], [3.399, 9.709, 4.202], [1.119, 7.747, 3.589], [8.388, 3.585, 1.672], [6.982, 3.278, 7.355], [8.349, 10.159, 0.326], [6.909, 6.126, 6.515], [9.044, 8.997, 3.187], [6.396, 8.258, 3.613], [6.143, 5.963, 1.405], [5.848, 8.854, 0.976], [1.648, 3.679, 6.877], [0.66, 1.259, 5.04], [10.577, 3.81, 9.873], [5.798, 10.507, 5.547], [4.73, 1.627, 8.059], [8.969, 6.162, 3.867], [5.179, 10.703, 2.681], [8.432, 3.315, 4.449], [2.347, 7.506, 8.343]], "Sn": [[2.992, 0.689, 7.686], [4.397, 0.739, 4.364], [2.035, 2.885, 4.908], [1.464, 4.235, 0.55], [4.535, 8.719, 2.738], [8.629, 3.706, 8.467], [9.754, 2.204, 5.417], [6.704, 10.679, 1.334], [4.702, 5.056, 2.758], [6.568, 7.291, 10.693]], "Zn": [[5.811, 7.012, 5.044], [4.467, 2.493, 0.701], [2.339, 6.444, 4.345], [9.577, 2.555, 0.467], [7.85, 5.002, 5.259], [7.96, 7.373, 2.557], [9.642, 10.483, 1.97], [1.21, 8.571, 1.844], [4.994, 4.034, 5.577], [5.517, 6.482, 7.914], [0.173, 5.007, 6.186], [3.382, 8.642, 7.062], [5.389, 0.228, 9.321], [0.743, 2.88, 8.443], [9.719, 5.901, 10.419], [7.087, 2.631, 3.157], [9.625, 8.656, 10.2], [0.538, 10.754, 9.879], [10.098, 7.724, 4.333], [4.078, 5.301, 10.531], [0.644, 7.896, 7.447], [6.345, 9.154, 7.223], [6.969, 4.192, 0.513], [8.391, 0.455, 9.42], [9.401, 9.991, 6.905], [5.332, 3.435, 8.463]]}}, "run_times": ["r²SCAN response to a field in our DFT code, 4 runs (100 to 102 atoms): 27 to 30 s each on one H100."]}